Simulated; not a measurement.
{"formula": "Sn(SO4)2", "space_group": "C2/m", "property": "spin–orbit splittings at the band edges", "method": {"name": "r²SCAN with spin–orbit coupling", "program": "dft", "known_error": "In our tests on 11 semiconductors with no atom heavier than tellurium, r²SCAN's split-off energies were typically 5% under the measured ones (in Carrier and Wei, arXiv:cond-mat/0403409), while its gaps are usually too narrow, and its spin splittings have had only one test against measurement (Sakano et al., arXiv:1205.3005)."}, "notes": ["The bands, and so the gap, were made self-consistent with spin–orbit coupling, with no atom moved.", "The crystal has an inversion, which with time reversal keeps every level twofold, so no band's spins are split.", "The remaining notes are on the crystal's structure and ground state.", "The gap in r²SCAN+rVV10 is typically 20 to 30% too narrow, by our tests."], "structure": {"cell": {"a": 9.703, "b": 6.337, "c": 4.7, "beta": 100.81}, "sites": [["Sn", "2a", 0, 0, 0], ["S", "4i", 0.1976, 0, 0.6645], ["O", "4i", 0.1663, 0, 0.339], ["O", "4i", 0.3451, 0, 0.7613], ["O", "8j", 0.1202, 0.185, 0.7722]], "relaxed_in": "r²SCAN+rVV10", "starting_structure": "a calculated one from the Alexandria database"}, "values": {"r²SCAN_gap_without_the_coupling_eV": 3.78, "r²SCAN_gap_with_the_coupling_eV": 3.78, "valence_top_at": "Γ", "conduction_bottom_at": "Γ", "valence_spin_splitting_meV": 0, "valence_spin_splitting_coefficient_α_eV_Å": 0, "conduction_spin_splitting_meV": 0, "conduction_spin_splitting_coefficient_α_eV_Å": 0}, "ground_state": {"method": "r²SCAN+rVV10", "program": "dft", "energy_above_hull_meV_per_atom": 106, "magnetic_order": "none"}, "notes_on_the_results": {"notes": ["Without the coupling, neither edge is a threefold level that lies clear of the other bands, so no split-off energy is given.", "The remaining notes are on the crystal's structure and ground state.", "The crystal lies 106 meV per atom above another structure of this formula, one from the Materials Project in space group Pbca."]}, "run_times": {"this_property": ["r²SCAN single point, 2 runs (11 atoms): 6 s (64 k-points) and 14 s (288 k-points) on 4 vCPUs.", "r²SCAN single point with band energies (11 atoms, 64 k-points, bands at 144 k-points): 10 s on 16 vCPUs (Intel Xeon).", "r²SCAN single point with band energies (11 atoms, 64 k-points, bands at 21 k-points): 9 s on 4 vCPUs (Intel Xeon).", "r²SCAN+SOC single point with band energies (11 atoms, 64 k-points, with a search for the band edges over many further k-points): 12 s on 16 vCPUs (AMD EPYC).", "Together these used 7.8 vCPU-minutes."]}}